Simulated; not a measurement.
{"reaction": "[B(NHMe)3]2 → 2 B(NHMe)3", "what": "Splitting the dimer of tris(methylamino)borane, in the gas", "ligands": {"NHMe": "methylamido"}, "about": "Each species is calculated as one uncharged molecule in vacuum, in its lowest form found, whatever its form in a real solid, liquid or vapour. Molecules are chosen to fill series, and some have never been made.", "series": ["Splitting the dimer of M(NHMe)3, in the gas", "Splitting the dimer of BZ3, in the gas"], "method": {"program": "The DFT code, in Gaussian basis sets, with all electrons and scalar relativity (X2C).", "structures": "Shapes, conformers and spins were searched with the learned potential OrbMol-v2. The lowest few of each spin were then relaxed in PBE0-D3(BJ), which also gave the harmonic vibrations. That used x2c-TZVPPall on C and H, and the energies' basis on other atoms.", "energies": "Single points on those structures, each with a search for lower electronic states, in x2c-TZVPPall (quadruple zeta from K on) with added diffuse functions, and with no counterpoise correction. Open shells are unrestricted, and so is a singlet where that lowers it. Each species has the spin that is lowest in ωB97M-V, which is the main method. ωB97M(2) is a double hybrid.", "CCSD(T)": "On restricted Hartree–Fock orbitals, in x2c-TZVPPall, plus MP2's change on going to x2c-QZVPPall with added diffuse functions. Hf to Hg instead have cc-pwCVTZ-PP and cc-pwCVQZ-PP, with core potentials. The valence is correlated, with any shells just under it, and the rest is frozen. It isn't extrapolated to a complete basis.", "thermal_terms": "An ideal gas at 1 bar, of rigid rotors with PBE0-D3(BJ)'s unscaled harmonic vibrations. The entropy of modes under about 100 cm⁻¹ is damped by Grimme's formula. Only one conformer counts, so entropies and free energies of floppy molecules are rough. All the methods share these terms, and the spin–orbit shift.", "charges_and_bond_orders": "Intrinsic charges and spin populations come from the DFT code's own form of intrinsic atomic orbitals, and bond orders are Wiberg–Mayer indices in similar orbitals.", "spin_orbit_coupling": "Only degenerate radicals' first-order lowering is counted, from their PBE0 orbitals, or for a free atom from the DFT code's built-in PBE atom."}, "check_against_measurements": "This reaction counts as unchecked, as the check had too few cases like it. On 20 measured enthalpies of splitting dimers (halides of Li, Na, K, Al, Ga, In, Sn and Fe, and Al2Me6), ωB97M-V is off by a mean of 5 kJ/mol (3.1%), and passes the marks that were set beforehand.", "check_of_the_search": "Of 139 random reactions that were searched again, with 2.5 times the effort and other random starts, 0 of 263 species and 2 of 32 saddles came out over 4 kJ/mol lower. The largest fall in a barrier was 41 kJ/mol (13%). The reaction enthalpies moved by a mean of 0.1 kJ/mol (0.04%). That leaves out 1 whose repeat hadn't ended.", "products_less_reactants": {"enthalpy_at_298_K_kJ_per_mol": {"ωB97M-V": 17.3, "PBE0-D3(BJ)": 16.6, "r²SCAN-D4": 17.2, "ωB97M(2)": 15.1, "CCSD(T)": 17.3}, "agreement": "The 5 values agree on its sign. They span 2 kJ/mol, or 13% of ωB97M-V's.", "its_parts_kJ_per_mol": {"ωB97M-V electronic energy": 24.0, "spin–orbit shift": 0.0, "PBE0-D3(BJ) zero-point energy": -5.3, "heating to 298 K": -1.4}, "PBE0-D3(BJ)_entropy_at_298_K_J_per_mol_K": 168, "ωB97M-V_Gibbs_energy_at_1_bar_kJ_per_mol": {"298 K": -33, "500 K": -71, "700 K": -109}, "D3(BJ)_dispersion's_part_of_PBE0's_value_kJ_per_mol": 24.9}, "ceilings_on_the_rate": {"method": "A rough ceiling, as no path was searched: the equilibrium constant, times the rate at which the two products would rejoin if every collision of hard spheres 5 Å across did so, and at most kT/h. A barrier to rejoining, a change of spin or the need to line up makes the real rate lower, perhaps by powers of ten. It's the forward rate alone, in the high-pressure limit, so a small molecule at a reactor's pressure can be far slower, and a surface far faster. The rates aren't checked against measurements, and an error of 10 kJ/mol changes one 8-fold at 300 °C. The methods share their entropies, whose error can be tenfold too, and isn't in the spread.", "200 °C": "In every method it's at the cap that kT/h sets, 10^13.0 per s, so the energies don't limit it.", "300 °C": "In every method it's at the cap that kT/h sets, 10^13.1 per s, so the energies don't limit it.", "400 °C": "In every method it's at the cap that kT/h sets, 10^13.1 per s, so the energies don't limit it."}, "species": [{"species": "[B(NHMe)3]2", "name": "tris(methylamino)borane dimer", "formula": "C6H24B2N6", "spin": "singlet", "starts_relaxed": {"by the learned potential": 72, "by DFT, until clearly higher": 3}, "in_PBE0-D3(BJ)": {"bonds_to_the_centre": [{"ligand": "NHMe", "count": 5, "distances_Å": {"B–N": 1.427}, "bond_order": 1.15, "relaxed_force_constant_N_per_m": 517, "ligand's_intrinsic_charge_e": -0.13}, {"ligand": "NHMe", "count": 1, "distances_Å": {"B–N": 1.437}, "bond_order": 1.11, "relaxed_force_constant_N_per_m": 494, "ligand's_intrinsic_charge_e": -0.14}], "angles_degrees": {"N–B–N": [119, 120]}, "distance_between_the_centres_Å": 3.678, "bond_order_between_the_centres": 0.0, "centre's_charge_e": {"intrinsic": 0.4, "Bader": 2.25}, "dipole_moment_D": 0.56, "highest_filled_level_eV": -5.9, "orbital_gap_eV": 5.66, "zero_point_energy_kJ_per_mol": 894.4, "entropy_at_298_K_J_per_mol_K": 639, "strongest_harmonic_infrared_bands_[cm⁻¹,km/mol]": [[1327, 233], [1565, 874], [2978, 159], [2986, 169], [3006, 188]], "atoms_Å": "B 0.000 0.000 0.000; C 1.716 0.929 1.600; N 0.450 0.305 1.319; H 1.765 1.244 2.644; H 2.580 0.275 1.414; H 1.837 1.832 0.994; H 0.136 -0.298 2.062; C -2.277 -0.839 0.778; N -1.222 -0.728 -0.200; H -2.919 -1.696 0.561; H -2.913 0.054 0.835; H -1.860 -1.002 1.771; H -1.545 -0.831 -1.146; C 0.417 0.177 -2.507; N 0.763 0.415 -1.132; H 0.560 -0.867 -2.818; H 1.018 0.802 -3.169; H -0.628 0.439 -2.697; H 1.705 0.728 -0.987; B 1.469 -2.780 1.909; C -0.754 -3.333 3.043; N 0.539 -2.695 2.999; H -1.519 -2.682 3.479; H -1.076 -3.587 2.034; H -0.744 -4.265 3.620; H 0.914 -2.493 3.909; C 3.460 -2.316 3.434; N 2.858 -2.571 2.153; H 4.535 -2.501 3.400; H 3.051 -2.989 4.193; H 3.315 -1.286 3.788; H 3.462 -2.405 1.369; C 1.888 -3.118 -0.553; N 1.010 -3.077 0.588; H 2.269 -2.130 -0.852; H 1.374 -3.542 -1.417; H 2.746 -3.763 -0.348; H 0.086 -2.752 0.350"}}, {"species": "B(NHMe)3", "name": "tris(methylamino)borane", "formula": "C3H12BN3", "spin": "singlet", "starts_relaxed": {"by the learned potential": 32, "by DFT, until clearly higher": 1}, "in_PBE0-D3(BJ)": {"bonds_to_the_centre": [{"ligand": "NHMe", "count": 3, "distances_Å": {"B–N": 1.428}, "bond_order": 1.14, "relaxed_force_constant_N_per_m": 539, "ligand's_intrinsic_charge_e": -0.13}], "angles_degrees": {"N–B–N": [120]}, "centre's_charge_e": {"intrinsic": 0.4, "Bader": 2.26}, "dipole_moment_D": 0.48, "highest_filled_level_eV": -6.07, "orbital_gap_eV": 5.89, "zero_point_energy_kJ_per_mol": 444.6, "entropy_at_298_K_J_per_mol_K": 403, "strongest_harmonic_infrared_bands_[cm⁻¹,km/mol]": [[355, 133], [1318, 187], [1557, 674], [2985, 295], [3063, 106]], "atoms_Å": "B 0.000 0.000 0.000; C -1.600 1.958 0.272; N -0.319 1.391 -0.051; H -1.785 2.041 1.352; H -2.404 1.353 -0.157; H -1.699 2.959 -0.153; H 0.423 2.058 -0.153; C 2.347 0.394 -0.898; N 1.293 -0.451 -0.405; H 3.089 -0.192 -1.443; H 1.948 1.129 -1.602; H 2.877 0.943 -0.108; H 1.573 -1.389 -0.186; C -0.806 -2.370 0.449; N -0.988 -0.944 0.415; H -0.289 -2.710 -0.452; H -1.770 -2.883 0.471; H -0.229 -2.720 1.317; H -1.815 -0.614 0.877"}}], "notes_on_the_results": {"remarks": ["The lowest dimer found is a loose pair, with no bonded bridge."]}, "run_times": ["search over shapes, conformers and spins, with the learned potential OrbMol-v2, 2 runs (19 to 38 atoms): 107 to 738 s each on 4 vCPUs (AMD EPYC).", "PBE0-D3(BJ) relaxations and vibrations, in the DFT code (38 atoms): 286 s on 16 vCPUs (AMD EPYC).", "single points in four functionals, with PBE0's charges and bond orders, in the DFT code (38 atoms): 192 s on 16 vCPUs (AMD EPYC).", "PBE0-D3(BJ) relaxations and vibrations, in the DFT code (19 atoms): 70 s on 8 vCPUs (AMD EPYC).", "single points in four functionals, with PBE0's charges and bond orders, in the DFT code (19 atoms): 82 s on 8 vCPUs (AMD EPYC).", "CCSD(T) in a triple-zeta basis, and MP2 in a quadruple-zeta one, in the DFT code (38 atoms): 69 s on one H200.", "CCSD(T) in a triple-zeta basis, and MP2 in a quadruple-zeta one, in the DFT code (19 atoms): 191 s on 16 vCPUs (AMD EPYC)."]}